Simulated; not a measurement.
{"formula": "Ni12GaB5", "space_group": "Immm", "property": "orbital make-up of the electronic states", "method": {"name": "r²SCAN, with Löwdin's projections of the states", "program": "our DFT code", "known_error": "In our tests on 61 crystals, our DFT code and VASP agreed within 0.05 eV on a centre and 1 point on a share nine times in ten, but another choice of orbitals often changes a share by 10 to 60% of itself, and typically moves a centre by 0.1 eV, or by 0.3 for an early metal's d and 0.7 for a metal's p."}, "notes": ["Our DFT code projects the states on free atoms' orbitals, made orthogonal by Löwdin's method, and our own script averages over energy, so counts and shares are approximate.", "A shell's centre is the mean energy of the middle 80% of its filled states, over all its element's atoms, and its marks are the means around their 10% and 90% points. Its count includes its share of the bonds, so a formally empty shell has one too.", "Energies are from the Fermi level, and states are counted down to −12 eV, or −17 for Ga 4s, Ga 4p and B 2p. A shell may have gaps between its marks, so its centre is a mean and needn't be a level. Weight in a distant band can pull a mark far out, and the centre too.", "Densities of states are of both spins, and are converged to about 5%, except beside narrow peaks and in dips. Those at the Fermi level are averaged over about 0.1 eV, so beside a steep edge they take in its tail.", "The rest of the states lies in shells that aren't named, such as most elements' outer s, or in no orbital, as between the atoms. Most metals' empty p shells aren't projected on, so their neighbours' counts and shares take in part of that weight."], "values": {"filled_shells": {"Ni 3d": {"electrons_per_atom": 8.8, "centre_eV": -2.34, "lower_mark_eV": -4.6, "upper_mark_eV": -0.7}, "Ga 4s": {"electrons_per_atom": 1.3, "centre_eV": -8.23, "lower_mark_eV": -9.8, "upper_mark_eV": -4.3}, "Ga 4p": {"electrons_per_atom": 2.6, "centre_eV": -4.5, "lower_mark_eV": -7.5, "upper_mark_eV": -2.3}, "B 2p": {"electrons_per_atom": 2.7, "centre_eV": -5.44, "lower_mark_eV": -9.1, "upper_mark_eV": -2.4}}, "states_at_the_fermi_level_per_eV_per_atom": 0.44, "mean_states_per_eV_per_atom_in_ranges_from_the_fermi_level": {"−1.5 to 0 eV": 1.22, "−0.3 to 0 eV": 0.48, "0 to 0.3 eV": 0.48, "0 to 1.5 eV": 0.39}, "shares_at_the_fermi_level_percent": {"Ni 3d": 76, "B 2p": 13, "Ga 4p": 4, "the rest": 7}, "states_at_the_fermi_level_per_eV_per_atom_of_its_element": {"Ni 3d": 0.5, "Ga 4s": 0.028, "Ga 4p": 0.28, "B 2p": 0.21}}, "structure": {"cell": {"a": 6.63, "b": 6.661, "c": 7.471}, "sites": [["Ni", "8l", 0, 0.1864, 0.2743], ["Ni", "8m", 0.3122, 0, 0.1764], ["Ni", "8n", 0.2162, 0.3173, 0], ["Ga", "2a", 0, 0, 0], ["B", "2c", 0.5, 0.5, 0], ["B", "4h", 0, 0.3492, 0.5], ["B", "4j", 0.5, 0, 0.3811]], "relaxed_in": "r²SCAN", "starting_structure": "a calculated one from the Alexandria database"}, "ground_state": {"method": "r²SCAN", "program": "our DFT code", "energy_above_hull_meV_per_atom": 39, "magnetic_order": "none"}, "notes_on_the_results": {"notes": ["Within 1.5 eV of the Fermi level the density of states, per eV and atom and averaged over about 0.1 eV, is highest (1.74) at the lower end of that range. Within 1.5 eV of the Fermi level it is lowest (0.27) at the upper end of that range."]}, "run_times": {"this_property": ["Our DFT code, r²SCAN single point with density of states (18 atoms, 8×8×8 k-mesh, 14×14×14 k-mesh for the density of states): 82 s on 16 vCPUs (AMD EPYC)."]}}